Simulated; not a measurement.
{"formula": "WMn2B4", "space_group": "Immm", "property": "surface energy and work function", "of": {"face": "(1 1 2)", "termination": "B, with MnB at 0.15 Å beneath it as cut"}, "method": {"name": "r²SCAN on a slab", "program": "dft", "known_error": "In our r²SCAN tests on four faces of Fe and Ni, work functions were 0.25 to 1.0 eV too low, and Fe's mean surface energy matched measurement; other magnets' are untested."}, "notes": ["The slab was started in the crystal's magnetic order, and no other was tried at the face.", "The surface stress is rough: in our test on one face of a metal, it went from 0.8 to 1.9 N/m with the mesh and the thickness.", "The moments are sizes, for each element's outermost atoms, however deep those lie. Each is within a sphere whose radius is about 0.4 of its atom's shortest bond, so a change in that bond at the face changes the value by that alone.", "The slab is bare and stoichiometric. A learned potential (PET-OMat) chose its cut and starting positions, from which r²SCAN relaxed it. A reconstruction may have been missed, and no other thickness was tried.", "The values leave out spin–orbit coupling.", "The remaining notes are on the crystal's structure and ground state.", "r²SCAN can give a metal moments that are too large, or that the real one lacks, and can choose the wrong order."], "structure": {"cell": {"a": 3.008, "b": 3.087, "c": 12.868}, "sites": [["W", "2a", 0, 0, 0], ["Mn", "4j", 0.5, 0, 0.1866], ["B", "4i", 0, 0, 0.4287], ["B", "4j", 0.5, 0, 0.3539]], "relaxed_in": "r²SCAN", "starting_structure": "a calculated one from the Materials Project", "slab": {"atoms": 35, "thickness_A": 10.2, "surface_cell": {"a": 4.31, "b": 6.79, "gamma": 90.5}}}, "values": {"surface_energy_J_per_m2": 1.89, "work_function_eV": 4.75, "tensile_surface_stress_averaged_over_directions_N_per_m": 4.2, "outer_atoms_move_out_from_slab_middle_A": {"B": -0.07}, "moment_within_spheres_of_topmost_atoms_μB": {"Mn": 2.89}, "their_moment_within_spheres_in_the_crystal_μB": {"Mn": 2.16}}, "ground_state": {"method": "r²SCAN", "program": "dft", "energy_above_hull_meV_per_atom": 37, "magnetic_order": "ferromagnetic"}, "notes_on_the_results": {"notes": ["The cut breaks 20.5 Mn–B (2.14 to 2.22 Å), 20.5 W–B (2.34 to 2.43 Å), 13.7 Mn–Mn (2.70 to 3.01 Å), 6.8 B–B (1.79 Å), 6.8 W–Mn (2.83 Å) and 6.8 W–W (3.01 to 3.09 Å) bonds per nm², for the two new faces together."]}, "run_times": {"this_property": ["The learned potential PET-OMat, first guess at the structure, which DFT may not use (7 atoms): 8 s on 4 vCPUs (AMD EPYC).", "The learned potential PET-OMat, screening and relaxations of candidate slabs, 3 runs (at most 96 atoms): from 33 s (1 face) to 2.3 min (14 faces) on 16 vCPUs, summing to 3.8 min.", "r²SCAN relaxation in a fixed cell (35 atoms, 54 k-points, spin-polarised, cell with vacuum, 6 steps): 6 s on one H100 GPU.", "r²SCAN relaxation in a fixed cell, 3 runs (spin-polarised, cell with vacuum): from 20 s (14 atoms, 144 k-points, 6 steps) to 2.1 min (56 atoms, 36 k-points, 6 steps) on 16 vCPUs (AMD EPYC), summing to 3.5 min.", "r²SCAN single point (35 atoms, 104 k-points, spin-polarised, cell with vacuum): 5 s on one H100 GPU.", "r²SCAN single point (7 atoms, 3,328 k-points, spin-polarised): 1.7 min on 4 vCPUs (Intel Xeon 6975P-C).", "r²SCAN single point, 6 runs (spin-polarised): from 23 s (14 atoms, 324 k-points, cell with vacuum) to 2.6 min (56 atoms, 90 k-points, cell with vacuum) on 16 vCPUs (AMD EPYC), summing to 6.1 min.", "Together these used 3.7 vCPU-hours and 11 s of an H100.", "These runs were for 4 cuts of its faces together."]}}